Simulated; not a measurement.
{"formula": "PdGa", "space_group": "P2_13", "property": "relaxed structure and ground state", "method": {"name": "LAK", "program": "VASP 6.6.1", "in_general": "The crystal is relaxed with density functional theory in VASP, a plane-wave PAW code, using LAK, a meta-GGA functional, with spin. DFT starts from a learned potential's guess (PET-MAD or PET-OMat) where that lies near the starting structure, and from the starting structure too where the guess goes far. A few collinear magnetic orders are tried wherever a moment survives, and the relaxation keeps the starting symmetry unless such an order lowers it. All this is at 0 K, for perfectly ordered crystals, without zero-point energy, spin–orbit coupling, a Hubbard U or long-range dispersion forces. VASP gives the energies, forces and stresses, and our own optimiser moves the atoms and the cell, with the stress corrected for the finite cutoff."}, "values": {"volume_Å3_per_atom": 15.64, "density_g_per_cm3": 9.35, "formation_energy_eV_per_atom": -0.548, "band_gap_eV": 0.0, "magnetic_order": "none"}, "structure": {"cell": {"a": 5.001}, "sites": [["Pd", "4a", 0.3595, 0.3595, 0.3595], ["Ga", "4a", 0.6568, 0.6568, 0.6568]], "relaxed_in": "LAK", "starting_structure": "a measured one from the Crystallography Open Database", "before_relaxation": {"space_group": "P2_13", "cell": {"a": 4.897}, "sites": [["Pd", "4a", 0.3576, 0.3576, 0.3576], ["Ga", "4a", 0.657, 0.657, 0.657]]}}, "measured": ["Measured at 295 K: a = 4.897 Å (Armbrüster et al., Zeitschrift für Kristallographie - New Crystal Structures 225, 617, 2010; COD 8103055). The relaxed volume is 6.5% larger. In the measured cell, the relaxed fractional coordinates put every atom within 0.02 Å of its measured place."], "notes_on_the_results": {"notes": ["Relaxed PdGa: space group P2_13, 8 atoms in the primitive cell, 15.64 Å³ per atom, 9.35 g/cm³", "Neighbours: Pd has 7 Ga (1 at 2.58, 3 at 2.62 and 3 at 2.78 Å) and 6 Pd at 3.07 Å. Ga has 7 Pd (1 at 2.58, 3 at 2.62 and 3 at 2.78 Å) and 6 Ga at 3.10 Å.", "Formation energy: −0.548 eV per atom, from fcc Pd (space group Fm-3m, ferromagnetic in LAK, unlike the real metal) and α-Ga (space group Cmce).", "Magnetism: no moments. No lower state came from starting with parallel spins.", "Band gap (LAK): none, so it is a metal. The density of states at the Fermi level, averaged over about 0.1 eV, is 0.32 per eV per atom."]}, "run_times": {"this_calculation": ["VASP, LAK single point, 4 runs (8 atoms): from 2.1 min (250 k-points, light settings) to 5.8 min (432 k-points) on 4 vCPUs (AMD EPYC), summing to 15 min.", "The learned potential PET-OMat, finite-difference Hessian to precondition DFT's relaxation (8 atoms): 11 s on 4 vCPUs (AMD EPYC).", "VASP, LAK relaxation (8 atoms, 250 k-points, 6 steps): 7.6 min on 16 vCPUs (AMD EPYC).", "VASP, LAK single point with band energies (8 atoms, 432 k-points, bands at 60 k-points): 4.1 min on 16 vCPUs (Intel Xeon).", "Together these used 4.1 vCPU-hours."]}}